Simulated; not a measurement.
{"formula": "CsBr", "space_group": "Pm-3m", "property": "the band gap in LAK, TASK, mTASK or HLE17, semilocal stand-ins for a hybrid", "method": {"name": "a meta-GGA made for gaps, starting from the crystal as relaxed in r²SCAN+rVV10", "program": "VASP 6.6.1", "settings": {"functional": "mTASK"}, "run_in": "mTASK", "in_general": "Each meta-GGA is self-consistent on the ground state's structure and magnetic order, without spin–orbit coupling. In our tests against measured gaps, mean errors for s–p semiconductors and wide-gap insulators were: TASK +0.1 and −0.5 eV, mTASK +0.4 and +0.5, LAK −0.2 and −2.4, HLE17 −0.3 and −1.7, and r²SCAN −0.6 and −2.5. All were low for oxides with empty d shells, and TASK averaged −0.7 in oxides and fluorides. VASP gives the levels, and our own scripts find the band edges. Any check in GPAW calls Libxc through a wrapper of our own for LAK and HLE17, and makes some of its PAW files afresh."}, "values": {"band_gap_in_mTASK_in_eV": 7.75, "excess_of_the_least_direct_gap_over_the_band_gap_in_mTASK_in_eV": 0}, "structure": {"cell": {"a": 4.261}, "sites": [["Cs", "1a", 0, 0, 0], ["Br", "1b", 0.5, 0.5, 0.5]], "relaxed_in": "r²SCAN+rVV10", "starting_structure": "a measured one from the Crystallography Open Database"}, "notes_on_the_results": {"notes": ["Band gap in mTASK, by VASP, on the structure that r²SCAN+rVV10 gave: 7.75 eV, direct, at Γ.", "Band gap in r²SCAN+rVV10 itself, by our DFT code in the ground state: 5.29 eV, direct, at Γ."]}, "run_times": {"this_calculation": ["VASP, mTASK ground state and band-edge search (2 atoms, 108 k-points): 20 s on 16 vCPUs (Intel Xeon)."]}}